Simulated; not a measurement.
{"formula": "YZrS3", "space_group": "Pnma", "property": "relaxed structure and formation energy", "method": {"name": "r²SCAN", "program": "dft", "known_error": "On compounds other than oxides and halides in our tests, it missed measured formation enthalpies by 0.06 eV per atom and volumes by 1.6% on average. Its competing phases and elements may have used any of our builds. Put on one zero, their energies agreed within 0.13 meV per atom in nine of ten, but about one magnetic run in fifty ended in another state."}, "notes": ["A learned potential took the relaxation's first steps, and DFT finished it. No distortion of lower symmetry was looked for, except any that an order of spins or orbitals brings, so the crystal may be unstable against one.", "The hull is built from a list of measured and predicted phases of these elements, in the same method. Most of those were relaxed by a learned potential and then loosely by DFT, which in a few left the potential's cell as it was.", "In our tests the cohesive energies of 22 transition metals missed by 0.4 eV per atom on average, and a compound carries its elements' errors in proportion.", "A label such as S1 counts that element's sites, in the structure's order.", "The formation energy is relative to hcp Y (ferromagnetic in r²SCAN, unlike the real metal; the moments lower that metal by about 40 meV per Y atom), ω-Zr (lower in r²SCAN than its usual form) and orthorhombic S₈.", "Our list of phases has no other structure of this formula, so none was compared.", "r²SCAN can give a metal moments that are too large, or that the real one lacks, and can choose the wrong order."], "caution": "Some of these results are doubtful; see the notes after them.", "structure": {"cell": {"a": 7.034, "b": 3.725, "c": 15.3}, "sites": [["Y", "4c", 0.1211, 0.25, 0.1941], ["Zr", "4c", 0.2611, 0.25, 0.9546], ["S", "4c", 0.1703, 0.25, 0.7845], ["S", "4c", 0.3821, 0.25, 0.5622], ["S", "4c", 0.5031, 0.25, 0.0969]], "relaxed_in": "r²SCAN", "before_relaxation": {"source": "a calculated one from the Alexandria database", "space_group": "Pnma", "cell": {"a": 7.014, "b": 3.738, "c": 15.376}, "sites": [["Y", "4c", 0.1235, 0.25, 0.1926], ["Zr", "4c", 0.264, 0.25, 0.9563], ["S", "4c", 0.171, 0.25, 0.7861], ["S", "4c", 0.3835, 0.25, 0.5617], ["S", "4c", 0.4997, 0.25, 0.0972]]}}, "values": {"formation_energy_eV_per_atom": -2.08, "energy_above_hull_meV_per_atom": 57, "cohesive_energy_eV_per_atom": 5.81, "band_gap_eV": 0.0, "states_at_fermi_level_per_eV_per_atom": 0.23, "unenhanced_sommerfeld_coefficient_mJ_per_K2_per_mol_of_atoms": 0.55, "density_g_per_cm3": 4.58, "volume_Å3_per_atom": 20.04, "magnetic_order": "antiferromagnetic", "kind_of_order_is_decided_in_this_method": true, "net_moment_μB_per_formula_unit": 0.0, "dimensions_of_bonding": 3, "is_polar": false, "nearest_neighbours_Å": {"Zr–S": 2.62, "Y–S": 2.75}, "neighbours": {"Y": "8 S at 2.75 to 3.31 Å", "Zr": "7 S (2 at 2.62, 4 at 2.68 and 1 at 2.76 Å)", "S1": "1 Zr at 2.68 Å and 4 Y (2 at 2.75 and 2 at 2.79 Å)", "S2": "3 Zr at 2.68 Å and 2 Y at 2.75 Å", "S3": "3 Zr (2 at 2.62 and 1 at 2.76 Å) and 2 Y at 3.07 and 3.31 Å"}, "shortest_distances_of_other_pairs_Å": {"Y–Y": 3.72, "Zr–Zr": 3.72, "Y–Zr": 3.79}, "lowest_mixture_of_other_formulas": [{"formula": "Y2S3", "space_group": "Ia-3", "share_of_atoms": 0.5, "formation_energy_eV_per_atom": -2.408, "structure_is_by_analogy": true}, {"formula": "Zr2S3", "space_group": "C2/m", "share_of_atoms": 0.5, "formation_energy_eV_per_atom": -1.866, "structure_is_by_analogy": true}], "energy_above_that_mixture_meV_per_atom": 57}, "notes_on_the_results": {"notes": ["The states at the Fermi level are averaged over about 0.1 eV. Its bands overlap so little that this average may be what gives it most of them, so they and the Sommerfeld coefficient are only rough.", "Through its 8 S, Y shares faces with 4 Y and 1 Zr, edges with 4 Zr, and corners with 4 Y and 5 Zr. Through its 7 S, Zr shares a face with 1 Y, edges with 4 Y and 6 Zr, and corners with 5 Y.", "The Y₂S₃ in the mixture lies 9 meV per atom below a measured form, which is in space group P2_1/m (COD 4030479).", "It has no gap, as the valence and conduction bands overlap, by at least 0.08 eV."]}, "run_times": {"relaxation_and_ground_state": ["The learned potential PET-MAD, first guess at the structure, which DFT may not use (20 atoms): 16 s on 4 vCPUs (AMD EPYC).", "r²SCAN single point, 2 runs (20 atoms): 20 s (24 k-points, spin-polarised) and 20 s (112 k-points, light settings) on 4 vCPUs (AMD EPYC).", "r²SCAN single point, 12 runs (spin-polarised): from 15 s (20 atoms, 112 k-points, light settings) to 79 s (40 atoms, 56 k-points, light settings) on 16 vCPUs, summing to 6.7 min.", "r²SCAN relaxation, 2 runs (20 atoms, 96 k-points, spin-polarised): 30 s (6 steps) and 41 s (5 steps) on 16 vCPUs (AMD EPYC).", "r²SCAN single point, 3 runs (40 atoms, spin-polarised, light settings): from 1.9 min (64 k-points) to 3.1 min (81 k-points) on 16 vCPUs (AMD EPYC), summing to 6.8 min.", "r²SCAN single point with band energies, 2 runs (40 atoms, 126 k-points, spin-polarised): 1.7 min (bands at 25 k-points) and 2.3 min (bands at 78 k-points) on 16 vCPUs (AMD EPYC).", "Together these used 5.0 vCPU-hours."]}}